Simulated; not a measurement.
{"formula": "Sr2Ga5Al3", "space_group": "Ibam", "property": "Bader charges", "method": {"name": "r²SCAN, with Bader's analysis of the density", "program": "our DFT code", "known_error": "In our tests on over 100 crystals, our DFT code's and VASP's mean charges of an element differed by 0.01 e in the median, and by about 0.3 e at most, in perchlorates, where our DFT code's match a calculation with all the electrons."}, "notes": ["Sites are numbered by element in the order of the structure's list, and are given only where an element's atoms differ by 0.05 e or more.", "A Bader charge is not an oxidation state: in a salt it's usually smaller, and in an alloy it also counts how the atoms share the space.", "Our own script averages the atoms' charges, and gives any maximum of the density on a bond between two like atoms of a non-metal or metalloid to those atoms.", "Electrons between the atoms, as in an electride, count as an atom's unless the density has a maximum there."], "structure": {"cell": {"a": 10.807, "b": 12.568, "c": 6.264}, "sites": [["Sr", "8j", 0.2418, 0.1259, 0], ["Ga", "4a", 0, 0, 0.25], ["Ga", "8g", 0, 0.2624, 0.25], ["Ga", "8j", 0.1394, 0.3804, 0], ["Al", "4b", 0.5, 0, 0.25], ["Al", "8j", 0.1247, 0.8705, 0]], "relaxed_in": "r²SCAN", "starting_structure": "a calculated one from the Alexandria database"}, "values": {"mean_charges_e": {"Sr": 1.36, "Ga": -1.1, "Al": 0.93}, "charges_of_unlike_sites_e": {"Ga1": -1.27, "Ga2": -0.72, "Ga3": -1.41}, "mean_basin_volumes_Å3": {"Sr": 19.4, "Ga": 26.2, "Al": 14.3}}, "ground_state": {"method": "r²SCAN", "program": "our DFT code", "energy_above_hull_meV_per_atom": 26, "magnetic_order": "none"}, "run_times": {"this_property": ["Our DFT code, r²SCAN single point with Bader charges (20 atoms, 256 k-points): 26 s on 16 vCPUs (AMD EPYC)."]}}